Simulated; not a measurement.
{"material": "amorphous SiO₂/largely crystalline HfO₂ with an oxide layer of 75% Dy and 25% Y", "family": "dipole layers between amorphous silica and largely crystalline hafnia", "design": {"dopant": "Y", "codopant": "Dy", "share": 75}, "added_cations_1e14_per_cm2": {"Dy": 5.44, "Y": 1.81}, "method": "Learned potentials made this structure. NEP89 quenched the two films, and PET-MAD relaxed them, and then, with every mass set to 25 u, melted the middle of the stack at 5000 K, held it at 3200 K for 4.5 ps, cooled it to 1400 K in 9 ps and then to 100 K, and relaxed it. r²SCAN in our DFT code at 500 eV (PAW, Γ point, dipole correction) then relaxed it for up to 12 steps, towards 0.12 eV/Å. Atoms tagged 0 stayed where the potentials put them, and those tagged 2 moved as one body. The undoped stacks' and crystalline oxides' values were calculated beforehand in our DFT code, with the same PAW files. A threshold shift is the vacuum step of a blank, which is the same stack with a layer of HfO₂, less this stack's. The learned potential is poor for open 4f shells, so it melted Y in place of Dy, and only the DFT relaxation tells the two apart. There Dy is trivalent, with its 4f electrons held in the core, so their levels are left out of the gap.", "check_against_measurements": "This method missed its check: for six elements, differences between mean shifts were 0.32 V off, where 0.25 was allowed and predicting no change gives 0.44. That supports a large change's direction, and not its size. The other quantities are unchecked. Measured with Dy alone, in other stacks: about −0.25 V from a 1 nm cap, of which an unknown share reached the interface (Van Elshocht et al., Journal of Vacuum Science and Technology B 27, 209, 2009). Measured with Y alone, in other stacks: −0.14 V for 0.1 nm of its oxide, and −0.22 V for 0.7 nm (Zheng et al., IEEE Transactions on Electron Devices, 2022).", "limits": "There is no silicon channel, gate metal or fixed charge, and the layer was put at the interface by hand. The potentials have no explicit long-range electrostatics. PET-MAD's energies favour large dipoles more than r²SCAN's do, so it probably exaggerates differences between layers. The slab's free faces can set its gap. The melt's height is fixed by an assumed volume for each oxide, which the added thickness mostly repeats.", "note": "This is one small glass. Its step scatters from glass to glass by 0.6 to 1.2 V, depending on the layer, so only the mean of many is a prediction. A state's shares are as our DFT code divides it among the atoms, and another division would give other shares.", "caution": "Some of these results are doubtful; see the notes after them.", "zero_of_the_shifts": "The blank only adds HfO₂ to HfO₂, which should shift nothing, yet its vacuum step lies 0.26 ± 0.05 V from that of the stack with no layer, for an unknown cause. So the zero of these shifts is unsure by about that much, and those from the blank were mostly more negative than the measured ones.", "threshold_shift_of_all_cells_V": {"mean": -0.321, "standard_error": 0.068, "cells": 128, "mean_from_the_stack_with_no_layer": -0.056}, "r2SCAN": {"vacuum_step_hafnia_less_silica_eV": -0.409, "slab_gap_eV": 4.186, "highest_filled_state_shares": {"Si": 0.03, "O": 0.94, "Hf": 0.01, "Dy": 0.01, "Y": 0.0}, "lowest_empty_state_shares": {"Si": 0.0, "O": 0.44, "Hf": 0.55, "Dy": 0.01, "Y": 0.01}, "threshold_shift_V": 0.013, "largest_force_left_eV_per_angstrom": 0.086, "dopants": {"Dy": {"effective_coordination_number": 5.49, "oxygen_bond_angstrom": 2.257, "share_of_its_oxygens_on_Si": 0.39, "share_of_its_oxygens_on_Hf": 0.7}, "Y": {"effective_coordination_number": 5.88, "oxygen_bond_angstrom": 2.284, "share_of_its_oxygens_on_Si": 0.4, "share_of_its_oxygens_on_Hf": 0.9}}, "Si_O_Si_bridges": 40, "oxygens_on_one_Si": 16, "O_O_bonds": 0}, "structure_from_the_learned_potentials": {"cell_angstrom": [10.5, 10.5, 30.0], "elements": "Si O O Si Si Si Si O O Si Si O Si O O O O O O Si O O Si O O O O Si O Si O Si O O O O O O Si O O O Si O Si O Si Si O Si O Si Si O O Si O O O O O O O Si O Si O O O O O O O O O O Hf O O O O O O Hf Hf O Hf Hf Hf Hf O Hf O O Hf Hf Hf O O O O O O Hf Hf O O O O O O O Hf O O Hf O O O O O Hf O Hf O O O O O O O Hf O Hf O Hf Hf O O O Hf O Hf Hf O O Dy O Dy O Dy O Dy O O O Dy O O O Y Dy Y O", "tags": "11100111110010101000110110011010100010101011100001110010100110110111010111121121121111111211121121112122112111212211122121112212122112112111221111111111111111111111", "positions_angstrom": [[8.848, 1.527, 13.68], [4.907, 4.944, 10.306], [2.42, 9.144, 11.517], [3.596, 3.694, 6.63], [5.059, 10.08, 8.449], [6.756, 2.524, 12.184], [0.421, 5.524, 13.076], [1.219, 1.046, 11.323], [9.338, 1.288, 12.174], [9.896, 8.162, 12.959], [6.963, 6.134, 8.217], [6.933, 4.547, 8.507], [5.9, 4.641, 16.097], [4.485, 0.013, 5.239], [6.22, 6.187, 12.253], [4.47, 0.942, 7.753], [9.944, 8.137, 14.588], [0.477, 1.61, 7.896], [4.698, 9.013, 7.302], [1.615, 8.083, 7.088], [3.833, 1.004, 12.579], [10.13, 5.61, 9.42], [4.222, 6.594, 6.582], [9.959, 2.92, 10.325], [7.491, 3.414, 10.989], [10.227, 4.294, 7.239], [6.672, 10.283, 8.616], [3.967, 8.862, 11.132], [2.856, 3.304, 13.455], [5.058, 1.201, 6.236], [5.322, 3.174, 12.542], [3.952, 9.093, 5.838], [9.904, 0.238, 9.714], [4.401, 7.62, 5.302], [2.312, 8.982, 5.879], [0.42, 6.954, 7.016], [1.427, 5.566, 14.361], [8.428, 6.353, 7.514], [4.393, 3.532, 9.718], [5.656, 6.439, 7.325], [0.415, 7.019, 12.462], [4.059, 3.789, 8.177], [1.35, 10.176, 12.173], [3.366, 2.934, 10.801], [7.106, 3.195, 9.403], [4.502, 2.638, 5.785], [7.608, 0.792, 7.717], [0.862, 3.185, 7.714], [8.03, 2.126, 8.588], [5.553, 6.322, 10.765], [10.393, 9.451, 12.162], [0.299, 4.313, 10.213], [9.959, 5.845, 7.755], [2.048, 3.235, 6.613], [6.98, 7.734, 14.912], [10.395, 0.1, 8.15], [6.698, 6.833, 9.684], [1.39, 3.783, 9.14], [3.802, 5.15, 5.981], [4.402, 9.78, 9.878], [4.786, 9.08, 12.515], [8.996, 0.065, 7.288], [8.31, 0.128, 14.316], [3.782, 2.592, 12.36], [0.916, 9.347, 7.889], [10.203, 1.403, 10.822], [5.65, 2.508, 9.6], [4.286, 7.335, 10.739], [6.688, 1.162, 6.401], [0.729, 4.636, 11.746], [2.917, 7.122, 7.497], [7.692, 2.692, 13.568], [6.379, 3.76, 20.158], [9.168, 5.234, 20.329], [9.673, 10.244, 19.844], [6.905, 0.387, 24.761], [8.008, 4.2, 19.063], [3.165, 4.386, 17.656], [8.835, 6.163, 23.121], [9.174, 2.602, 20.0], [7.37, 6.318, 18.952], [10.099, 4.123, 22.38], [0.984, 3.606, 16.473], [0.388, 9.788, 18.144], [7.536, 6.27, 13.693], [8.273, 2.816, 17.548], [3.712, 10.178, 14.058], [5.752, 6.558, 20.096], [0.314, 2.522, 21.278], [5.432, 5.963, 23.63], [9.322, 7.801, 20.935], [5.784, 2.329, 21.774], [1.965, 9.166, 19.258], [3.745, 9.554, 23.589], [5.684, 9.663, 19.302], [10.498, 6.016, 21.784], [7.771, 7.741, 22.415], [4.133, 10.468, 20.67], [3.382, 8.377, 15.075], [5.576, 10.085, 14.946], [6.817, 4.964, 24.604], [6.158, 4.496, 17.723], [0.537, 7.664, 22.885], [5.665, 10.006, 23.57], [2.738, 7.357, 19.355], [6.531, 8.362, 20.668], [7.579, 2.83, 22.671], [6.45, 6.154, 21.914], [1.452, 3.794, 20.027], [3.601, 7.685, 21.165], [2.157, 2.626, 22.506], [0.84, 6.501, 19.755], [2.909, 0.698, 22.333], [6.23, 8.034, 23.741], [6.748, 9.233, 17.54], [9.328, 6.876, 19.064], [3.973, 5.373, 20.008], [6.55, 0.419, 21.953], [4.791, 4.25, 22.607], [4.052, 2.621, 20.566], [3.678, 6.695, 24.133], [3.047, 4.188, 21.639], [9.314, 0.322, 17.173], [2.99, 0.753, 19.136], [8.713, 9.42, 23.032], [10.057, 0.955, 22.476], [4.243, 10.065, 17.918], [9.07, 2.55, 24.71], [9.72, 8.135, 17.591], [2.006, 5.789, 22.098], [4.625, 1.441, 23.157], [8.514, 1.143, 18.785], [5.2, 3.251, 15.676], [8.347, 1.079, 23.591], [4.699, 7.621, 18.66], [10.327, 9.53, 21.802], [8.471, 4.206, 23.806], [6.594, 0.945, 19.141], [1.607, 0.998, 20.681], [4.106, 2.034, 18.077], [2.628, 7.822, 22.888], [1.624, 9.753, 22.637], [4.612, 3.735, 18.864], [1.27, 4.731, 18.181], [1.946, 6.625, 17.489], [1.34, 1.081, 17.992], [5.28, 1.142, 16.49], [1.644, 10.381, 13.758], [1.44, 7.623, 15.556], [1.085, 9.592, 16.312], [8.433, 9.138, 16.016], [7.32, 4.976, 15.364], [5.148, 8.044, 16.299], [3.372, 1.112, 15.475], [6.701, 0.944, 11.928], [8.337, 7.875, 12.587], [3.048, 4.216, 15.325], [9.679, 5.2, 17.768], [9.407, 5.258, 13.729], [4.825, 5.813, 15.759], [9.342, 3.941, 15.803], [6.825, 9.636, 12.951], [1.214, 1.191, 15.728], [9.965, 2.142, 14.676]]}, "structure_after_r2SCAN": {"cell_angstrom": [10.5, 10.5, 30.0], "elements": "Si O O Si Si Si Si O O Si Si O Si O O O O O O Si O O Si O O O O Si O Si O Si O O O O O O Si O O O Si O Si O Si Si O Si O Si Si O O Si O O O O O O O Si O Si O O O O O O O O O O Hf O O O O O O Hf Hf O Hf Hf Hf Hf O Hf O O Hf Hf Hf O O O O O O Hf Hf O O O O O O O Hf O O Hf O O O O O Hf O Hf O O O O O O O Hf O Hf O Hf Hf O O O Hf O Hf Hf O O Dy O Dy O Dy O Dy O O O Dy O O O Y Dy Y O", "tags": "11100111110010101000110110011010100010101011100001110010100110110111010111121121121111111211121121112122112111212211122121112212122112112111221111111111111111111111", "positions_angstrom": [[8.979, 1.696, 13.63], [4.968, 4.981, 10.287], [2.579, 9.204, 11.601], [3.596, 3.694, 6.63], [5.059, 10.08, 8.449], [6.798, 2.624, 12.188], [0.623, 5.693, 12.91], [1.316, 1.145, 11.155], [9.438, 1.338, 12.143], [10.08, 8.254, 12.736], [6.963, 6.134, 8.217], [6.933, 4.547, 8.507], [6.172, 4.853, 15.923], [4.485, 0.013, 5.239], [6.333, 6.241, 12.222], [4.47, 0.942, 7.753], [10.152, 8.221, 14.362], [0.477, 1.61, 7.896], [4.698, 9.013, 7.302], [1.615, 8.083, 7.088], [3.918, 1.042, 12.385], [10.141, 5.634, 9.413], [4.222, 6.594, 6.582], [9.944, 2.973, 10.309], [7.495, 3.496, 10.964], [10.227, 4.294, 7.239], [6.672, 10.283, 8.616], [4.088, 8.876, 11.134], [2.885, 3.205, 13.569], [5.058, 1.201, 6.236], [5.348, 3.237, 12.577], [3.952, 9.093, 5.838], [9.896, 0.261, 9.704], [4.401, 7.62, 5.302], [2.312, 8.982, 5.879], [0.42, 6.954, 7.016], [1.696, 5.85, 14.122], [8.428, 6.353, 7.514], [4.408, 3.578, 9.724], [5.656, 6.439, 7.325], [0.539, 7.11, 12.14], [4.059, 3.789, 8.177], [1.516, 10.336, 12.086], [3.369, 3.089, 10.85], [7.103, 3.2, 9.399], [4.502, 2.638, 5.785], [7.608, 0.792, 7.717], [0.862, 3.185, 7.714], [8.03, 2.126, 8.588], [5.616, 6.347, 10.762], [10.575, 9.592, 12.047], [0.318, 4.342, 10.194], [9.959, 5.845, 7.755], [2.048, 3.235, 6.613], [7.248, 7.931, 14.732], [10.395, 0.1, 8.15], [6.732, 6.868, 9.663], [1.39, 3.783, 9.14], [3.802, 5.15, 5.981], [4.392, 9.782, 9.85], [5.023, 9.135, 12.421], [8.996, 0.065, 7.288], [8.434, 0.325, 14.303], [3.816, 2.637, 12.368], [0.916, 9.347, 7.889], [10.255, 1.454, 10.765], [5.643, 2.524, 9.619], [4.331, 7.337, 10.761], [6.688, 1.162, 6.401], [0.866, 4.66, 11.681], [2.917, 7.122, 7.497], [7.799, 2.834, 13.513], [6.714, 4.054, 19.948], [9.519, 5.499, 20.115], [10.017, 10.506, 19.631], [7.26, 0.636, 24.527], [8.366, 4.45, 18.861], [3.465, 4.508, 17.433], [9.19, 6.412, 22.887], [9.536, 2.859, 19.779], [7.749, 6.559, 18.704], [10.454, 4.372, 22.146], [1.293, 3.884, 16.219], [0.708, 10.108, 17.885], [7.75, 6.426, 13.556], [8.574, 3.055, 17.356], [3.897, 10.24, 13.92], [6.117, 6.732, 19.841], [0.671, 2.761, 21.057], [5.788, 6.212, 23.396], [9.681, 8.057, 20.702], [6.135, 2.595, 21.55], [2.298, 9.388, 18.951], [4.1, 9.803, 23.355], [6.029, 9.868, 19.096], [10.855, 6.259, 21.564], [8.127, 7.99, 22.181], [4.474, 10.693, 20.424], [3.566, 8.495, 14.94], [5.775, 10.154, 14.778], [7.172, 5.213, 24.37], [6.45, 4.754, 17.541], [0.892, 7.913, 22.651], [6.02, 10.254, 23.336], [3.078, 7.58, 19.13], [6.883, 8.56, 20.426], [7.934, 3.078, 22.437], [6.797, 6.398, 21.676], [1.806, 4.033, 19.822], [3.929, 7.942, 20.922], [2.512, 2.875, 22.272], [1.191, 6.722, 19.523], [3.264, 0.947, 22.099], [6.586, 8.282, 23.507], [7.098, 9.378, 17.367], [9.685, 7.133, 18.848], [4.297, 5.599, 19.758], [6.906, 0.668, 21.719], [5.146, 4.499, 22.373], [4.412, 2.864, 20.358], [4.034, 6.943, 23.899], [3.399, 4.437, 21.414], [9.554, 0.52, 17.012], [3.333, 0.925, 18.872], [9.069, 9.669, 22.798], [10.413, 1.204, 22.242], [4.605, 10.235, 17.672], [9.425, 2.799, 24.476], [10.196, 8.314, 17.329], [2.361, 6.038, 21.864], [4.98, 1.689, 22.923], [8.814, 1.391, 18.599], [5.44, 3.481, 15.514], [8.702, 1.328, 23.357], [5.039, 7.822, 18.449], [10.684, 9.782, 21.572], [8.826, 4.455, 23.572], [6.912, 1.161, 18.948], [1.967, 1.233, 20.435], [4.496, 2.199, 17.874], [2.984, 8.071, 22.654], [1.979, 10.002, 22.403], [4.937, 3.924, 18.641], [1.593, 4.942, 17.981], [2.322, 6.769, 17.265], [1.695, 1.358, 17.728], [5.601, 1.335, 16.222], [1.811, 10.619, 13.641], [1.598, 7.856, 15.471], [1.31, 9.908, 16.033], [8.745, 9.293, 15.873], [7.601, 5.165, 15.216], [5.412, 8.263, 16.133], [3.704, 1.178, 15.307], [6.776, 1.052, 11.933], [8.517, 7.978, 12.375], [3.311, 4.604, 15.146], [10.017, 5.426, 17.569], [9.635, 5.433, 13.606], [5.132, 6.048, 15.561], [9.627, 4.167, 15.642], [7.044, 9.724, 12.899], [1.58, 1.555, 15.425], [10.142, 2.338, 14.542]]}, "notes_on_the_results": {"known_limit": "Where our DFT code holds a lanthanide's 4f shell in the core, it uses pslibrary's PAW files with an added f projector. That projector was set by agreement with VASP, so a repeat in VASP isn't wholly independent. "}, "run_times": ["melt and quench of 2 cells with the learned potential PET-MAD, 64 runs (164 atoms): 2,912 to 4,964 s each on 4 vCPUs (AMD EPYC, Intel Xeon).", "r²SCAN relaxation in our DFT code, 128 runs (164 atoms): 131 to 1,145 s each on 16 vCPUs (AMD EPYC, Intel Xeon).", "HSE06 single point in our DFT code, 4 runs (164 atoms): 548 to 1,209 s each on 16 vCPUs (AMD EPYC, Intel Xeon)."]}